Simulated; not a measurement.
{"formula": "Hf5Bi", "space_group": "Cmmm", "property": "relaxed structure and formation energy", "method": {"name": "r²SCAN", "program": "our DFT code", "known_error": "On alloys and other crystals with few anions or none in our tests, it missed measured formation enthalpies by 0.05 eV per atom and volumes by 1.5% on average. Its competing phases and elements may have used any of our builds. Put on one zero, their energies agreed within 0.13 meV per atom in nine of ten, but about one magnetic run in fifty ended in another state."}, "notes": ["A learned potential took the relaxation's first steps, and DFT finished it. No distortion of lower symmetry was looked for, except any that an order of spins or orbitals brings, so the crystal may be unstable against one.", "The values with spin–orbit coupling rest on a further run, with no atom moved. All the others leave it out. In our tests on six compounds, our DFT code and VASP differed by 0.01 eV per atom on average in the coupling's effect on the formation energy.", "The hull is built from a list of measured and predicted phases of these elements, in the same method. Most of those were relaxed by a learned potential and then loosely by DFT, which in a few left the potential's cell as it was.", "In our tests the cohesive energies of 22 transition metals missed by 0.4 eV per atom on average, and a compound carries its elements' errors in proportion.", "Without spin–orbit coupling, which lowers free atoms of Tl, Pb, Bi and Po, the cohesive energy is too high.", "The states at the Fermi level are averaged over about 0.1 eV.", "A label such as Hf1 counts that element's sites, in the structure's order.", "The formation energy is relative to hcp Hf and rhombohedral Bi.", "Our list of phases has no other structure of this formula, so none was compared."], "values": {"formation_energy_eV_per_atom": -0.055, "energy_above_hull_meV_per_atom": 51, "cohesive_energy_eV_per_atom": 5.74, "band_gap_eV": 0.0, "states_at_fermi_level_per_eV_per_atom": 1.12, "unenhanced_sommerfeld_coefficient_mJ_per_K2_per_mol_of_atoms": 2.64, "density_g_per_cm3": 13.53, "volume_Å3_per_atom": 22.52, "magnetic_order": "none", "formation_energy_with_spin_orbit_eV_per_atom": -0.035, "band_gap_with_spin_orbit_eV": 0.0, "states_at_fermi_level_with_spin_orbit_per_eV_per_atom": 1.15, "dimensions_of_bonding": 3, "is_polar": false, "nearest_neighbours_Å": {"Hf–Bi": 3.08, "Hf–Hf": 3.08}, "neighbours": {"Hf1": "4 Bi at 3.08 Å and 8 Hf (4 at 3.27 and 4 at 3.28 Å) [cuboctahedron]", "Hf2": "10 Hf at 3.08 to 3.27 Å and 2 Bi at 3.26 Å [cuboctahedron]", "Hf3": "10 Hf (4 at 3.08, 4 at 3.10 and 2 at 3.28 Å) and 2 Bi at 3.30 Å [cuboctahedron]", "Bi": "12 Hf (4 at 3.08, 4 at 3.26 and 4 at 3.30 Å) [cuboctahedron]"}, "lowest_mixture_of_other_formulas": [{"formula": "Hf2Bi", "space_group": "C2/m", "share_of_atoms": 0.5, "formation_energy_eV_per_atom": -0.212, "structure_is_from": "the Materials Project"}, {"formula": "Hf", "share_of_atoms": 0.5}], "energy_above_that_mixture_meV_per_atom": 51}, "structure": {"cell": {"a": 4.384, "b": 14.223, "c": 4.334}, "sites": [["Hf", "2a", 0, 0, 0], ["Hf", "4i", 0, 0.329, 0], ["Hf", "4j", 0, 0.1731, 0.5], ["Bi", "2c", 0.5, 0, 0.5]], "relaxed_in": "r²SCAN", "before_relaxation": {"source": "a calculated one from the Alexandria database", "space_group": "Cmmm", "cell": {"a": 4.382, "b": 14.232, "c": 4.376}, "sites": [["Hf", "2a", 0, 0, 0], ["Hf", "4i", 0, 0.3285, 0], ["Hf", "4j", 0, 0.173, 0.5], ["Bi", "2c", 0.5, 0, 0.5]]}}, "notes_on_the_results": {"notes": ["No lower state came from starting with parallel or opposed spins. The first, coarse run had moments, which died in the relaxation."]}, "run_times": {"relaxation_and_ground_state": ["The learned potential PET-MAD, first guess at the structure, which DFT may not use (6 atoms): 11 s on 4 vCPUs (AMD EPYC).", "Our DFT code, r²SCAN single point, 15 runs: from 18 s (6 atoms, 240 k-points, light settings) to 84 s (6 atoms, 240 k-points, spin-polarised, light settings) on 4 vCPUs (Intel Xeon), summing to 11 min.", "Our DFT code, r²SCAN single point, 2 runs (12 atoms, spin-polarised, light settings): 11 s (144 k-points) and 29 s (120 k-points) on 16 vCPUs.", "Our DFT code, r²SCAN relaxation, 2 runs (6 atoms, 270 k-points, spin-polarised, 6 steps): 22 to 30 s each on 16 vCPUs (Intel Xeon).", "Our DFT code, r²SCAN single point with band energies (6 atoms, 336 k-points, bands at 286 k-points): 13 s on 16 vCPUs (Intel Xeon).", "Our DFT code, r²SCAN single point with density of states (6 atoms, 189 k-points, 1,512-point k-mesh for the density of states): 35 s on 4 vCPUs (Intel Xeon).", "Our DFT code, r²SCAN+SOC single point with density of states (6 atoms, 189 k-points, 1,512-point k-mesh for the density of states): 29 s on 16 vCPUs (AMD EPYC).", "Together these used 84 vCPU-minutes."]}}